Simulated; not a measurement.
{"formula": "Cs2RbAlAs2", "space_group": "Ibam", "property": "refractive index and optical absorption", "method": {"name": "r²SCAN+rVV10 by independent particles, moved to HSE06's gap, without excitons, local fields, phonons or spin–orbit coupling", "program": "dft", "known_error": "In our tests on 54 crystals with direct gaps over 1.2 eV, it missed the refractive index measured below the gap by 3% on average, while Abbe numbers were about a quarter too high, and absorption near the edge was often only half the measured."}, "notes": ["The onsets share the error of HSE06's gap. In our tests on 150 semiconductors to which it gave 1 to 4 eV, HSE06 missed the measured gap by 0.3 eV on average, and was up to about 1 eV too narrow in ionic ones."], "caution": "Some of these results are doubtful; see the notes after them.", "structure": {"cell": {"a": 7.968, "b": 15.682, "c": 6.771}, "sites": [["Cs", "8j", 0.2325, 0.3231, 0], ["Rb", "4a", 0, 0, 0.25], ["Al", "4b", 0.5, 0, 0.25], ["As", "8j", 0.1706, 0.585, 0]], "relaxed_in": "r²SCAN+rVV10", "starting_structure": "a calculated one from the Alexandria database"}, "values": {"refractive_index_at_long_wavelengths": 2.54, "electronic_permittivity": 6.47, "refractive_index_at_589_nm": 3.01, "refractive_index_at_589_nm_by_polarisation": {"along a": 3.19, "along b": 2.88, "along c": 2.95}, "birefringence_at_long_wavelengths": 0.131, "birefringence_at_589_nm": 0.305, "abbe_number": null, "onset_of_direct_absorption_at_1_per_μm_eV": 1.73, "onset_above_band_gap_eV": 0.49, "onset_of_direct_absorption_at_10_per_μm_eV": 2.31, "direct_absorption_at_589_nm_per_μm": 8.0, "efficiency_of_an_ideal_solar_cell_0.5_μm_thick_by_direct_absorption_percent": 18.7}, "ground_state": {"method": "r²SCAN+rVV10", "program": "dft", "energy_above_hull_meV_per_atom": 1, "magnetic_order": "none"}, "notes_on_the_results": {"notes": ["Every transition is moved up by 0.34 eV, which makes the least direct gap 1.23 eV, as in HSE06. That is also its band gap.", "The transition across r²SCAN+rVV10's least direct gap, at Γ, is forbidden or nearly so: its Kane energy 2|p|²/m is under 0.01 eV. The first transition at that point whose mean Kane energy is 1 eV or more lies 0.47 eV higher.", "Direct absorption that is under 1 per μm, but can still matter in a thick piece, begins at the least direct gap of 1.23 eV.", "Some polarisation reaches 1 per μm at 1.69 eV, and at 1.81 eV all of them do, a spread of 0.12 eV. By axis, it is first reached at 1.69 eV along a, 1.75 eV along b and 1.81 eV along c.", "Up to 8 eV, the mean ε₂, smoothed by 0.1 eV, has a peak of 9.6 at 4.4 eV.", "Light of 589 nm lies above the direct gap, so the index there is the real part of a complex one, which we haven't tested and which can change fast with the wavelength. The mean index rises by 0.0470 from 656 to 486 nm, for an Abbe number of 42.8, which doesn't count, since the crystal absorbs at or near those wavelengths.", "Sunlight (AM1.5G) offers 38.4 mA/cm² above the band gap of 1.23 eV, of which a film 500 nm thick on a mirror, with no reflection at its front, absorbs 22.1. With only the radiative loss of a perfect absorber with that gap, a film's efficiency would be 18.7%.", "The remaining notes are on the crystal's structure and ground state.", "At its size, the gap in r²SCAN+rVV10 is typically 20 to 40% too narrow, by our tests, and can be under half the real one."]}, "run_times": {"this_property": ["HSE06 single point with band energies (12 atoms, 32 k-points, bands at 5 k-points): 29 s on 16 vCPUs (Intel Xeon).", "r²SCAN+rVV10 single point with independent-particle optics (12 atoms, 96 k-points, 48-point k-mesh for the optics, 133 bands, k·p interpolation between the k-points): 57 s on 4 vCPUs (AMD EPYC).", "r²SCAN+rVV10 single point with independent-particle optics (12 atoms, 96 k-points, 1 k-point for the optics, 21 empty bands): 33 s on 4 vCPUs (AMD EPYC).", "Together these used 14 vCPU-minutes."]}}